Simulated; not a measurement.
{"formula": "NaCuCl3", "space_group": "P-1", "property": "magnetic ground state among collinear orders", "method": {"name": "r²SCAN+rVV10", "program": "dft", "known_error": "On insulators without a U in our tests, it told rightly whether a magnet has a net moment or is an antiferromagnet in 124 of 135, missed measured ordered moments by 0.4 μB on average, and gave an order to 9 of 22 that really have none. Its competing phases and elements may have used any of our builds. Put on one zero, their energies agreed within 0.13 meV per atom in nine of ten, but about one magnetic run in fifty ended in another state."}, "notes": ["The moments are spins alone, and a site's is that within a sphere whose radius is about 0.4 of its atom's shortest bond.", "A label such as Cl1 counts that element's sites, in the structure's order.", "Without a U, the gap in r²SCAN+rVV10 of a compound with moments on an open d shell can be several times too narrow."], "caution": "Some of these results are doubtful; see the notes after them.", "values": {"magnetic_order": "antiferromagnetic", "kind_of_order_is_decided_in_this_method": true, "net_moment_μB_per_formula_unit": 0.0, "site_moments_μB": {"Cu": [0.58, -0.58], "Cl1": [0.08, -0.08], "Cl2": [0.18, -0.18], "Cl3": [0.08, -0.08]}, "list_of_orders": [{"order": "the ground state's order (spins opposed in none of the Cu–Cu pairs at 3.34 Å, none at 3.79 Å, none at 6.20 Å, all at 6.23 Å and all at 6.66 Å)", "energy_meV_per_magnetic_atom": -5.3}, {"order": "spins opposed in none of the Cu–Cu pairs at 3.34 Å, none at 3.79 Å, none at 6.20 Å, none at 6.23 Å and all at 6.66 Å", "energy_meV_per_magnetic_atom": -5.3}, {"order": "spins opposed in none of the Cu–Cu pairs at 3.34 Å, all at 3.79 Å, all at 6.20 Å, none at 6.23 Å and none at 6.66 Å", "energy_meV_per_magnetic_atom": -5.2}, {"order": "spins opposed in none of the Cu–Cu pairs at 3.34 Å, all at 3.79 Å, all at 6.20 Å, all at 6.23 Å and none at 6.66 Å", "energy_meV_per_magnetic_atom": -5.2}, {"order": "parallel spins", "energy_meV_per_magnetic_atom": 0}, {"order": "spins opposed in all of the Cu–Cu pairs at 3.34 Å, none at 3.79 Å, none at 6.20 Å, all at 6.23 Å and none at 6.66 Å", "energy_meV_per_magnetic_atom": 1.4}]}, "structure": {"cell": {"a": 3.906, "b": 6.842, "c": 8.948, "alpha": 101.89, "beta": 103.11, "gamma": 97.53}, "sites": [["Na", "2i", 0.2656, 0.2837, 0.0574], ["Cu", "2i", 0.0821, 0.861, 0.34], ["Cl", "2i", 0.1036, 0.4677, 0.7971], ["Cl", "2i", 0.2257, 0.193, 0.4784], ["Cl", "2i", 0.3695, 0.9378, 0.1568]], "relaxed_in": "r²SCAN+rVV10", "starting_structure": "a calculated one from the Alexandria database"}, "ground_state": {"method": "r²SCAN+rVV10", "program": "dft", "energy_above_hull_meV_per_atom": 36}, "notes_on_the_results": {"notes": ["By their coarse meshes of k-points, the list's energies can be several meV off.", "The crystal's relaxation moved far from the starting structure.", "Another structure of this formula, one built by analogy with a form of KCuCl₃, in space group P2_1/c, lies 7 meV per atom below the crystal.", "Spins are parallel out to 6.20 Å, and opposed in all of the Cu–Cu pairs at 6.23 Å and in all at 6.66 Å. The spins form alternating (0 1 −1) layers, 5.9 Å apart.", "This is the lowest state found from 22 collinear starts. The list's distances and energies, per Cu, are from rougher runs with fewer k-points, on the structure relaxed from parallel spins. With the full k-points, and relaxed only where that promised a gain, this state lies 5.3 meV per Cu below parallel spins. Relaxing this order promised next to no gain, so its structure is the one to which the parallel start relaxed. The list leaves out further states, from −0.9 up."]}}